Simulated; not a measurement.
{"formula": "B2O3", "space_group": "Cmc2_1", "property": "point defect", "of": {"defect": "interstitial H"}, "method": {"name": "r²SCAN supercell at one k-point, searched from several starting structures in PBEsol, corrected for its size, and set against HSE06's band edges", "program": "VASP 6.6.1, with our DFT code for the band edges and the permittivity, and pydefect 0.10.1 for the correction", "known_error": "Hydrogen's levels were 0.07 eV from measured ones on average in eight semiconductors, though in wide gaps it came out deep where a shallow state is also seen; formation energies were 0.5 eV off for Schottky and Frenkel pairs, nearly all in halides, and a like calculation of neutral oxygen vacancies was 0.8 eV off."}, "notes": ["Charges from +1 to −1 were calculated, in a supercell of 120 atoms whose images lie 10.0 Å apart. There, at one mean-value k-point, away from Γ, VASP relaxed 13 defect structures with PBEsol, and then, with r²SCAN, the best at each charge that the defect held. A relaxation stops, often at its first step in the second functional, once it is predicted to gain under 4 meV more in the first or 8 meV in the second, and that gain is counted. One that runs out of steps may have up to 50 meV left. The size correction (after Kumagai and Oba) uses a static permittivity of 6.1 to 6.3 by axis.", "Only its likeliest places were calculated, so a lower one may have been missed. Only the nearest neighbours are listed, so longer bonds may be left out. HSE06 often makes so wide a gap too narrow, by a few tenths of an eV or, in the widest, by over 2 eV, so levels may lie further from one edge or both than is given, and one just inside the true gap may be missed. The edges' error also passes into the formation energies of charged states, and of those with a shallow or localised carrier.", "The remaining notes are on the crystal's structure and ground state.", "The measured crystal that matches it was made under high pressure, and may be only metastable at normal pressure.", "A real form can lie above another if it is made at high pressure or temperature. DFT can also misrank two forms, as r²SCAN puts rutile above anatase, and hcp Co above bcc.", "The gap in r²SCAN is typically 20 to 30% too narrow, by our tests."], "caution": "The crystal's structure or ground state is in some doubt; see the notes after the results.", "values": {"host_band_gap_eV": 10.64, "stable_charges": [1, -1], "transition_levels": [{"charges": "+1/-1", "above_valence_band_eV": 5.3, "below_conduction_band_eV": 5.34}], "formation_energy_with_fermi_level_at_valence_band_top_eV": {"+1": -2.48, "-1": 8.12}, "formation_energy_with_fermi_level_in_mid_gap_eV": 2.8, "growth_for_these_energies": {"favours_the_defect": "most", "chemical_potentials_from_elements_at_0_K_eV": {"H": -0.71}, "in_equilibrium_with": ["H₂ gas at 1000 K and 1 bar"]}}, "structure": {"cell": {"a": 7.809, "b": 4.617, "c": 4.132}, "sites": [["B", "8b", 0.1651, 0.1591, 0], ["O", "4a", 0, 0.2453, 0.9325], ["O", "8b", 0.2091, 0.1304, 0.3505]], "relaxed_in": "r²SCAN", "starting_structure": "a measured one from the Crystallography Open Database"}, "ground_state": {"method": "r²SCAN", "program": "our DFT code", "energy_above_hull_meV_per_atom": 11, "magnetic_order": "none"}, "notes_on_the_results": {"notes": ["Aligned by the mean electrostatic potential, HSE06's valence-band top lies 0.94 eV below r²SCAN's, and its conduction-band bottom 0.34 eV above r²SCAN's, whose gap is 9.35 eV with the supercell's settings. Unless it is said below, a deep level stays put while those edges move, so its depth changes by that edge's shift.", "The level (+1/−1) takes more than one electron at once (negative U), and there the charge 0 lies 1.57 eV higher.", "At a charge of +1, it has 1 O at 1.01 Å. At a charge of −1, it has 1 B at 1.15 Å, and one B atom has moved 0.8 Å towards it.", "With the Fermi level at the valence-band top, the formation energy is 4.39 eV at a charge of 0. By these runs that charge is never stable.", "H₂ is taken as no richer than at 1000 K and 1 bar, and all else is at 0 K. Steam and hydrogen's other gaseous compounds are counted only as solids at 0 K, so in a crystal that hydrogen reduces easily the true formation energy is higher. With the Fermi level less than 2.48 eV above the valence-band top, or less than 2.52 eV below the conduction-band bottom, its energy is below zero, so it would form until it had pushed the Fermi level back.", "The remaining notes are on the crystal's structure and ground state.", "The crystal lies 11 meV per atom above another structure of this formula, a measured one (COD 1510796) in space group P3_121."]}, "run_times": {"this_property": ["Our DFT code, r²SCAN single point (10 atoms, 120 k-points): 6 s on 4 vCPUs (AMD EPYC).", "Our DFT code, HSE06 single point with band energies (10 atoms, 64 k-points, bands at 4 k-points): 16 s on 16 vCPUs (AMD EPYC).", "Our DFT code, r²SCAN single point with band energies (10 atoms, 7×7×7 k-mesh, bands at 4 k-points): 8 s on 4 vCPUs (AMD EPYC).", "Our DFT code, r²SCAN DFPT Γ-point phonons, permittivity and Born charges with their ground state (10 atoms, 120 k-points, further k-points of its own for the field's response): 11 s on 16 vCPUs (AMD EPYC).", "pydefect, finite-size charge corrections, 13 runs: 2 to 3 s each on 4 vCPUs, summing to 34 s.", "Its runs, timed or not, include those on the perfect crystal, and any on an element, but not those behind its hull of competing phases."]}}